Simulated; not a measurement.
{"formula": "SiTeS", "space_group": "P2_1/c", "property": "infrared spectrum", "method": {"name": "r²SCAN+rVV10, from the harmonic vibrations at Γ and the Born charges, with the response to a field in r²SCAN", "program": "dft", "known_error": "In our tests of r²SCAN on 200 measured infrared and Raman lines of 41 crystals, half of the frequencies were within 1.6% and nine in ten within 7%, soft ones worst, but no intensity was compared with a measurement."}, "notes": ["By symmetry, the optical modes are 9Ag + 9Bg, seen in Raman spectra alone; and 8Au + 7Bu, seen in infrared spectra alone.", "The lines are at their harmonic, transverse frequencies. Stability away from Γ wasn't calculated. Intensities are areas, averaged over directions and for a mole of the formula as it's written. A relative one has the largest as 100, and is null where symmetry forbids the line. Brackets give the direction of the field that is absorbed. Only the main shares of the kinetic energy are given. A line with no motion named may still stretch bonds.", "The values leave out spin–orbit coupling.", "The remaining notes are on the crystal's structure and ground state.", "The gap in r²SCAN+rVV10 is typically 20 to 30% too narrow, by our tests."], "caution": "Some of these results are doubtful; see the notes after them.", "structure": {"cell": {"a": 7.453, "b": 7.688, "c": 6.668, "beta": 113.81}, "sites": [["Si", "4e", 0.1302, 0.1245, 0.1346], ["Te", "4e", 0.2853, 0.1142, 0.5475], ["S", "4e", 0.1845, 0.6217, 0.5176]], "relaxed_in": "r²SCAN+rVV10", "starting_structure": "a calculated one, made by putting other elements into a structure from the Materials Project or the Crystallography Open Database and relaxing it with the learned potential PET-OMat"}, "values": {"infrared_active_lines": 15, "strongest_line_cm-1": 427, "its_intensity_km_per_mol": 394, "total_intensity_km_per_mol": 964, "highest_polar_longitudinal_frequency_cm-1": 573, "lines": [{"frequency_cm-1": 43, "symmetry": "Ag", "relative_intensity": null, "raman_active": true, "kinetic_energy": "Te 90%"}, {"frequency_cm-1": 49, "symmetry": "Bg", "relative_intensity": null, "raman_active": true, "kinetic_energy": "Te 87%"}, {"frequency_cm-1": 51, "symmetry": "Au (∥ b)", "relative_intensity": 0, "raman_active": false, "kinetic_energy": "Te 82%"}, {"frequency_cm-1": 54, "symmetry": "Bu (⊥ b)", "relative_intensity": 0, "raman_active": false, "kinetic_energy": "Te 76%, S 16%"}, {"frequency_cm-1": 71, "symmetry": "Ag", "relative_intensity": null, "raman_active": true, "kinetic_energy": "Te 79%"}, {"frequency_cm-1": 81, "symmetry": "Au (∥ b)", "relative_intensity": 0, "raman_active": false, "kinetic_energy": "Te 47%, S 29%, Si 25%"}, {"frequency_cm-1": 87, "symmetry": "Bg", "relative_intensity": null, "raman_active": true, "kinetic_energy": "Te 66%, S 23%"}, {"frequency_cm-1": 101, "symmetry": "Ag", "relative_intensity": null, "raman_active": true, "kinetic_energy": "S 54%, Te 43%", "motion": "turns Si₂S₂ groups"}, {"frequency_cm-1": 109, "symmetry": "Au (∥ b)", "relative_intensity": 0, "raman_active": false, "kinetic_energy": "S 56%, Te 23%, Si 21%", "motion": "shifts Si₂S₂ groups"}, {"frequency_cm-1": 111, "symmetry": "Bu (⊥ b)", "relative_intensity": 0, "raman_active": false, "kinetic_energy": "S 48%, Si 34%, Te 18%", "motion": "shifts Si₂S₂ groups"}, {"frequency_cm-1": 119, "symmetry": "Bg", "relative_intensity": null, "raman_active": true, "kinetic_energy": "S 68%, Te 29%", "motion": "turns Si₂S₂ groups"}, {"frequency_cm-1": 120, "symmetry": "Ag", "relative_intensity": null, "raman_active": true, "kinetic_energy": "Te 49%, S 44%"}, {"frequency_cm-1": 137, "symmetry": "Bg", "relative_intensity": null, "raman_active": true, "kinetic_energy": "Te 86%"}, {"frequency_cm-1": 155, "symmetry": "Bu (⊥ b)", "relative_intensity": 2, "raman_active": false, "kinetic_energy": "S 75%, Te 25%"}, {"frequency_cm-1": 164, "symmetry": "Bg", "relative_intensity": null, "raman_active": true, "kinetic_energy": "S 45%, Si 35%, Te 19%", "motion": "turns Si₂S₂ groups"}, {"frequency_cm-1": 165, "symmetry": "Au (∥ b)", "relative_intensity": 0, "raman_active": false, "kinetic_energy": "S 58%, Te 38%"}, {"frequency_cm-1": 165, "symmetry": "Ag", "relative_intensity": null, "raman_active": true, "kinetic_energy": "S 44%, Si 36%, Te 20%", "motion": "turns Si₂S₂ groups"}, {"frequency_cm-1": 225, "symmetry": "Bu (⊥ b)", "relative_intensity": 0, "raman_active": false, "kinetic_energy": "S 51%, Te 33%, Si 16%", "motion": "shifts Si₂S₂ groups"}, {"frequency_cm-1": 227, "symmetry": "Au (∥ b)", "relative_intensity": 0, "raman_active": false, "kinetic_energy": "S 46%, Te 33%, Si 21%", "motion": "shifts Si₂S₂ groups"}, {"frequency_cm-1": 323, "symmetry": "Ag", "relative_intensity": null, "raman_active": true, "kinetic_energy": "Si 85%", "motion": "turns Si₂S₂ groups"}, {"frequency_cm-1": 334, "symmetry": "Bu (⊥ b)", "relative_intensity": 80, "raman_active": false, "kinetic_energy": "Si 86%", "motion": "bends Si₂S₂ groups"}, {"frequency_cm-1": 341, "symmetry": "Bg", "relative_intensity": null, "raman_active": true, "kinetic_energy": "S 60%, Si 36%", "motion": "bends Si₂S₂ groups"}, {"frequency_cm-1": 344, "symmetry": "Ag", "relative_intensity": null, "raman_active": true, "kinetic_energy": "S 62%, Si 33%", "motion": "bends Si₂S₂ groups"}, {"frequency_cm-1": 387, "symmetry": "Bg", "relative_intensity": null, "raman_active": true, "kinetic_energy": "Si 91%", "motion": "turns Si₂S₂ groups"}, {"frequency_cm-1": 387, "symmetry": "Au (∥ b)", "relative_intensity": 3, "raman_active": false, "kinetic_energy": "Si 89%", "motion": "bends Si₂S₂ groups"}, {"frequency_cm-1": 427, "symmetry": "Au (∥ b)", "relative_intensity": 100, "raman_active": false, "kinetic_energy": "Si 63%, S 36%", "motion": "stretches Si–S"}, {"frequency_cm-1": 430, "symmetry": "Ag", "relative_intensity": null, "raman_active": true, "kinetic_energy": "Si 57%, S 43%", "motion": "stretches Si–S antisymmetrically"}, {"frequency_cm-1": 432, "symmetry": "Bg", "relative_intensity": null, "raman_active": true, "kinetic_energy": "Si 58%, S 42%", "motion": "stretches Si–S antisymmetrically"}, {"frequency_cm-1": 486, "symmetry": "Bu (⊥ b)", "relative_intensity": 43, "raman_active": false, "kinetic_energy": "Si 66%, S 32%", "motion": "stretches Si–S"}, {"frequency_cm-1": 522, "symmetry": "Bg", "relative_intensity": null, "raman_active": true, "kinetic_energy": "Si 61%, S 38%", "motion": "stretches Si–S symmetrically"}, {"frequency_cm-1": 532, "symmetry": "Ag", "relative_intensity": null, "raman_active": true, "kinetic_energy": "Si 63%, S 36%", "motion": "stretches Si–S symmetrically"}, {"frequency_cm-1": 555, "symmetry": "Au (∥ b)", "relative_intensity": 6, "raman_active": false, "kinetic_energy": "Si 57%, S 42%", "motion": "stretches Si–S"}, {"frequency_cm-1": 568, "symmetry": "Bu (⊥ b)", "relative_intensity": 9, "raman_active": false, "kinetic_energy": "Si 59%, S 41%", "motion": "stretches Si–S"}]}, "ground_state": {"method": "r²SCAN+rVV10", "program": "dft", "energy_above_hull_meV_per_atom": 27, "magnetic_order": "none"}, "notes_on_the_results": {"notes": ["The second strongest line, at 334 cm⁻¹, is 80% as strong as the strongest, so a small error could make them change places.", "The Born charges, as means over directions and each element's atoms, are 2.29 for Si, −0.93 for Te and −1.36 for S.", "The remaining notes are on the crystal's structure and ground state.", "The crystal's relaxation moved far from the starting structure."]}, "run_times": {"this_property": ["r²SCAN+rVV10 finite-difference Γ-point phonons with their ground state (12 atoms, 48 k-points): 6 s on one H100 GPU.", "r²SCAN DFPT permittivity and Born charges with their ground state (12 atoms, 48 k-points, 48-point k-mesh for the density and further k-points of its own for the field's response): 4 s on one H100 GPU.", "Together these used 10 s of an H100."]}}